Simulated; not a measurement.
{"formula": "La4YCu5", "space_group": "P4/mmm", "property": "relaxed structure and formation energy", "method": {"name": "r²SCAN", "program": "dft", "known_error": "On alloys and other crystals with few anions or none in our tests, it missed measured formation enthalpies by 0.05 eV per atom and volumes by 1.5% on average. Its competing phases and elements may have used any of our builds. Put on one zero, their energies agreed within 0.13 meV per atom in nine of ten, but about one magnetic run in fifty ended in another state."}, "notes": ["A learned potential took the relaxation's first steps, and DFT finished it. No distortion of lower symmetry was looked for, except any that an order of spins or orbitals brings, so the crystal may be unstable against one.", "The hull is built from a list of measured and predicted phases of these elements, in the same method. Most of those were relaxed by a learned potential and then loosely by DFT, which in a few left the potential's cell as it was.", "In our tests the cohesive energies of 22 transition metals missed by 0.4 eV per atom on average, and a compound carries its elements' errors in proportion.", "The states at the Fermi level are averaged over about 0.1 eV.", "A label such as La1 counts that element's sites, in the structure's order.", "The formation energy is relative to double hcp La, hcp Y (ferromagnetic in r²SCAN, unlike the real metal; the moments lower that metal by about 40 meV per Y atom) and fcc Cu.", "Our list of phases has no other structure of this formula, so none was compared."], "structure": {"cell": {"a": 3.599, "c": 18.157}, "sites": [["La", "2g", 0, 0, 0.1945], ["La", "2g", 0, 0, 0.3984], ["Y", "1a", 0, 0, 0], ["Cu", "1d", 0.5, 0.5, 0.5], ["Cu", "2h", 0.5, 0.5, 0.0854], ["Cu", "2h", 0.5, 0.5, 0.2969]], "relaxed_in": "r²SCAN", "before_relaxation": {"source": "a calculated one from the Alexandria database", "space_group": "P4/mmm", "cell": {"a": 3.597, "c": 18.337}, "sites": [["La", "2g", 0, 0, 0.1946], ["La", "2g", 0, 0, 0.3984], ["Y", "1a", 0, 0, 0], ["Cu", "1d", 0.5, 0.5, 0.5], ["Cu", "2h", 0.5, 0.5, 0.0875], ["Cu", "2h", 0.5, 0.5, 0.297]]}}, "values": {"formation_energy_eV_per_atom": -0.129, "energy_above_hull_meV_per_atom": 49, "cohesive_energy_eV_per_atom": 4.06, "band_gap_eV": 0.0, "states_at_fermi_level_per_eV_per_atom": 0.7, "unenhanced_sommerfeld_coefficient_mJ_per_K2_per_mol_of_atoms": 1.64, "density_g_per_cm3": 6.79, "volume_Å3_per_atom": 23.52, "magnetic_order": "none", "dimensions_of_bonding": 3, "is_polar": false, "nearest_neighbours_Å": {"Y–Cu": 2.98, "La–Cu": 3.14}, "neighbours": {"La1": "8 Cu (4 at 3.15 and 4 at 3.23 Å), 1 Y at 3.53 Å and 5 La (4 at 3.60 and 1 at 3.70 Å)", "La2": "8 Cu at 3.14 Å and 6 La (4 at 3.60, 1 at 3.69 and 1 at 3.70 Å)", "Y": "8 Cu at 2.98 Å, 2 La at 3.53 Å and 4 Y at 3.60 Å", "Cu1": "8 La at 3.14 Å", "Cu2": "4 Y at 2.98 Å, 1 Cu at 3.10 Å and 4 La at 3.23 Å", "Cu3": "8 La (4 at 3.14 and 4 at 3.15 Å)"}, "lowest_mixture_of_other_formulas": [{"formula": "LaCu", "space_group": "Pnma", "share_of_atoms": 0.8, "formation_energy_eV_per_atom": -0.162, "structure_is_from": "the Materials Project"}, {"formula": "YCu", "space_group": "Pnma", "share_of_atoms": 0.2, "formation_energy_eV_per_atom": -0.242, "structure_is_from": "the Materials Project"}], "energy_above_that_mixture_meV_per_atom": 49}, "notes_on_the_results": {"notes": ["No lower state came from starting with parallel or opposed spins."]}, "run_times": {"relaxation_and_ground_state": ["The learned potential PET-MAD, first guess at the structure, which DFT may not use (10 atoms): 12 s on 4 vCPUs (AMD EPYC).", "r²SCAN single point, 16 runs: from 12 s (10 atoms, 162 k-points, light settings) to 43 s (20 atoms, 64 k-points, spin-polarised, light settings) on 4 vCPUs (AMD EPYC), summing to 6.4 min.", "r²SCAN single point, 2 runs (20 atoms, 81 k-points, spin-polarised, light settings): 13 to 17 s each on 16 vCPUs (AMD EPYC).", "r²SCAN relaxation (10 atoms, 162 k-points, 5 steps): 28 s on 4 vCPUs (AMD EPYC).", "r²SCAN single point with band energies (10 atoms, 256 k-points, bands at 124 k-points): 12 s on 16 vCPUs (AMD EPYC).", "Together these used 39 vCPU-minutes."]}}